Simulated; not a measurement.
{"fragment": "CH3C(CH2)CH3", "formula": "C4H8", "covered_by": "tmm*, 2 in the cell, or 1.9 a nm²", "abbreviations": {"tmm": "trimethylenemethane, C4H6"}, "face": "RuAl(100)", "about": "Part of a network of reactions for the thermal atomic layer deposition of RuAl on itself. The slab was cut from the crystal at rev-vdW-DF2's lattice (a = 2.993 Å), and is 8.8 Å thick, with its lowest 57% of atoms held and Al outermost. In rev-vdW-DF2 it had the lowest surface energy of 8 endings of 5 low-index faces that aren't polar, each in its smallest cell, at chemical potentials midway between those of the film's equilibria with its two neighbouring solids. In rev-vdW-DF2's tests of this slab with Cl, CO and an adatom, a finer k-mesh than the energies' moved an energy of adsorption by up to 0.02 eV (0.9%), a wider cell (where the site was the same) by 0.02 eV (0.9%), and more held layers by 0.02 eV (1.2%), where the percentages are of those energies' mean size.", "method": "Plane-wave PAW DFT in our DFT code. rev-vdW-DF2 made the structures and vibrations, from starts that learned potentials proposed, and r²SCAN+rVV10, optB88-vdW and RPBE are single points on those structures. optB88-vdW is close kin to rev-vdW-DF2, so their agreement shows little. RPBE has no dispersion, so it binds large fragments too weakly, to the slab and to each other. A star marks what is adsorbed. Energies are electronic, with no zero-point energy unless they say so. PET-MAD ran with D3 dispersion. The slab is Al48Ru36, with its lowest 48 atoms held, in a cell of 1.07 nm² by 27.5 Å, with a dipole correction. Its k-mesh is 2×2 shifted for structures and 3×3 for energies, which are extrapolated from a Gaussian smearing of 0.2 eV. Each energy had a search for lower electronic states. rev-vdW-DF2's also tested for a magnet, and the other methods have spin only where it found one. In a bond or a structure the slab's atoms are marked (s) and the layer's (l), and z is from the slab's highest atom under the layer alone. Atoms count as bonded within 1.22 times the sum of their covalent radii plus 0.1 Å, and hollows of different stacking aren't told apart. Wavenumbers are with the slab held still, so by the reduced mass the stretch of a bond to one of its atoms is too low, by up to about half where that atom is much the lighter. The layer is held still too, so the stretch of a heavy atom's bond to one of its light atoms can be several times too low. The layer's copies are spectators, and whatever the equation names is added to them. Every structure has that same count, which stay whole on the slab but are arranged anew, and its energy is taken against the layer alone, as its own search arranged it, which needn't be the lowest way. What is added can squeeze the spectators into the rest of a small cell, which can cost more than on a wide face at this coverage. Only a metal atom that is added, bare or in a complex, may bond to spectators, and not if one of its ligands is their like. Any other bond to one counts as another species, and so as another step. Whether such a layer would form, or last at a process's temperature, isn't tested here.", "the_layer_alone_in_rev-vdW-DF2": {"copies_by_their_bonds": {"C to 1 Al (×3)": 2}}, "known_errors": ["Against 9 binding energies of H, O and small molecules on Ru, Rh and Ir, derived from measurements, the mean absolute error was 0.33 eV (29% of the mean size) in rev-vdW-DF2, 0.49 (43%) in r²SCAN+rVV10, 0.33 (29%) in optB88-vdW and 0.29 (25%) in RPBE. In rev-vdW-DF2, all of them were too strong. RPBE's error is mostly that of NH₃ and two alkanes, which it binds too weakly or not at all. In rev-vdW-DF2, 7 differences between them of over 0.2 eV (0.61 on average) were 25% off, and 100% had the right sign. So rev-vdW-DF2 missed our pass mark (0.2 eV and 25%, with differences under 50% off and 85% right in sign). Trends between faces are barely tested. No measured case had a halogen, a precursor or a large ligand, or was on Mo or a compound.", "That check is of clean faces. Among spectators only two values were checked, water's binding among O on Ru and CO's barrier to burning among O on Rh (with 0.44 of a layer, against the measured 0.5), and the mean absolute error was 0.18 eV (20% of the mean size) in rev-vdW-DF2, 0.33 (37%) in r²SCAN+rVV10, 0.18 (21%) in optB88-vdW and 0.27 (30%) in RPBE. These are too few for a pass.", "A lower arrangement may exist. A fragment that is no step's reactant has seldom had such a start.", "Of 161 random states and tops on covered faces, a search twice as long from another seed found one lower by over 0.1 eV for 29 (18%), by 1.12 eV at most, and only a higher one for 25. It found one for 1 of the 2 that had none.", "In 14 random cases with no spin in the narrower cells, VASP's r²SCAN+rVV10 gave the saddles' heights over their two ends within 0.008 eV of this program's on average (1.0% of their mean size), and 0.04 eV at worst."], "search": "The learned potential PET-MAD relaxed 56 starts, and then 32 changes to the lowest. Another learned potential relaxed the lowest again. DFT relaxed 5 of the proposed structures.", "reaction": "CH3C(CH2)CH3(g) → CH3C(CH2)CH3*", "its_energy_eV": {"covered": {"rev-vdW-DF2": -0.72, "r²SCAN+rVV10": -0.6, "optB88-vdW": -0.85, "RPBE": 0.4, "range": "1.25 eV, 195% of their mean size (0.25 eV without RPBE)", "signs": "differ, but only by RPBE's"}, "clean": {"rev-vdW-DF2": -0.82, "r²SCAN+rVV10": -0.66, "optB88-vdW": -0.92, "RPBE": -0.01}}, "rise_from_the_clean_face_eV": {"rev-vdW-DF2": 0.1, "r²SCAN+rVV10": 0.06, "optB88-vdW": 0.07, "RPBE": 0.42, "range": "0.36 eV, 222% of their mean size (0.04 eV without RPBE)", "signs": "agree"}, "in_rev-vdW-DF2": {"bonded": "C to 1 Al (×2)", "bonded_on_the_clean_face": "C to 1 Al (×2)", "bonds_to_the_slab_Å": {"C1–Al(s)": [2.03], "C4–Al(s)": [2.08]}, "own_bonds_Å": {"C1–C4": 1.56, "C4–C5": 1.53, "C4–C9": 1.53}, "bader_charge_e": -1.42, "bader_charges_e": {"C1": -0.65, "C4": -0.51, "C5": 0.01, "C9": 0.02}, "work_function_eV": {"the_layer_alone": 3.76, "with_it": 4.11}, "to_the_nearest_spectators_Å": ["H8–H(l) 2.12", "H11–H(l) 2.19"], "structure_Å": "C1 0.00 0.00 1.91; H2 0.85 0.48 2.45; H3 -0.20 -0.95 2.45; C4 -1.26 0.92 1.97; C5 -0.89 2.26 2.60; H6 -0.08 2.78 2.03; H7 -0.48 2.13 3.62; H8 -1.75 2.95 2.67; C9 -2.35 0.27 2.82; H10 -1.99 0.05 3.85; H11 -3.24 0.92 2.92; H12 -2.69 -0.69 2.39; Al(s) 0.50 -0.40 -0.01; Al(s) -1.93 1.16 0.02; H(l) -3.53 4.04 2.31; H(l) -5.05 -0.20 2.39"}, "run_times": ["a search for a fragment's layers with the learned potential PET-MAD (144 atoms): 2,945 s on 16 vCPUs (AMD EPYC).", "anneals by molecular dynamics, and relaxations with a learned potential, and not DFT (104 atoms): 141 s on one shared H100.", "relaxations with a learned potential, and not DFT, 2 runs (104 to 116 atoms): 1 to 2 s each on one shared H100.", "rev-vdW-DF2 relaxation of a slab in our DFT code, 10 runs (104 to 116 atoms): 65 to 442 s each on 16 vCPUs (AMD EPYC, Intel Xeon).", "rev-vdW-DF2 single point on a slab in our DFT code, with a search for lower electronic states, 3 runs (104 to 116 atoms): 30 to 1,003 s each on 16 vCPUs (AMD EPYC, Intel Xeon).", "a search for a fragment's poses with the learned potential PET-MAD (96 atoms): 457 s on 16 vCPUs (AMD EPYC).", "a search for a fragment's poses among spectators with the learned potential PET-MAD (116 atoms): 323 s on 16 vCPUs (Intel Xeon).", "r²SCAN+rVV10 single point on a slab in our DFT code, with a search for lower electronic states, 2 runs (104 to 116 atoms): 132 s each on 16 vCPUs (AMD EPYC).", "optB88-vdW single point on a slab in our DFT code, with a search for lower electronic states, 2 runs (104 to 116 atoms): 57 to 69 s each on 16 vCPUs (AMD EPYC, Intel Xeon).", "RPBE single point on a slab in our DFT code, with a search for lower electronic states, 2 runs (104 to 116 atoms): 33 to 49 s each on 16 vCPUs (AMD EPYC).", "rev-vdW-DF2 force constants of an adsorbate by finite differences in our DFT code, 2 runs (116 atoms): 688 to 692 s each on 16 vCPUs (AMD EPYC)."]}